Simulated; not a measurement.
{"formula": "YNiCu2", "space_group": "R3m", "property": "electric field gradients and quadrupole couplings", "method": {"name": "r²SCAN", "program": "our DFT code", "known_error": "In our tests on 74 crystals, 83 quadrupole couplings of various elements lay typically 10% from the measured ones, and within 25% four times in five, though small ones can be far off."}, "notes": ["The gradients are for atoms at rest. Vzz is the tensor's principal value of largest size. A coupling is the size of eQVzz/h, for the isotope's tabulated quadrupole moment Q (Stone, IAEA, INDC(NDS)-0833, 2021). A site's number counts its element's sites in the structure's order.", "The gradient at Ni is less sure than the known error says. In our repeats of gradients over 0.3 × 10²¹ V/m² that passed our other checks, our DFT code's and VASP's sizes differed by over a quarter at 17 of 48 sites of Ni and 12 of 44 of Ir, against 4% of all others."], "caution": "Some of these results are doubtful; see the notes after them.", "structure": {"cell": {"a": 4.078, "c": 13.613}, "sites": [["Y", "3a", 0, 0, 0], ["Ni", "3a", 0, 0, 0.2023], ["Cu", "3a", 0, 0, 0.5088], ["Cu", "3a", 0, 0, 0.7987]], "relaxed_in": "r²SCAN", "starting_structure": "a calculated one from the Alexandria database"}, "values": {"sites": {"Y": {"Vzz_1e21_V_per_m2": -6.23, "asymmetry": 0.0}, "Ni": {"Vzz_1e21_V_per_m2": 3.87, "asymmetry": 0.0, "isotope": "61Ni", "quadrupole_coupling_size_MHz": 15.1, "highest_NQR_line_MHz": 7.57}, "Cu1": {"Vzz_1e21_V_per_m2": 4.45, "asymmetry": 0.0, "Vzz_axis": "along c", "isotope": "63Cu", "quadrupole_coupling_size_MHz": 23.7, "highest_NQR_line_MHz": 11.8}, "Cu2": {"Vzz_1e21_V_per_m2": 6.07, "asymmetry": 0.0, "Vzz_axis": "along c", "isotope": "63Cu", "quadrupole_coupling_size_MHz": 32.3, "highest_NQR_line_MHz": 16.2}}}, "ground_state": {"method": "r²SCAN", "program": "our DFT code", "energy_above_hull_meV_per_atom": 69, "magnetic_order": "none"}, "notes_on_the_results": {"notes": ["By Löwdin's projections, Cu1's d orbitals hold 9.75 electrons, and dxy + dx²−y² − (dxz + dyz)/2 − dz² is −0.03, with z along the axis of Vzz; Cu2's d orbitals hold 9.73 electrons, and dxy + dx²−y² − (dxz + dyz)/2 − dz² is −0.02, with z along the axis of Vzz. These counts move charge from anions to cations, so they compare only between sites with like neighbours, and to about 0.03 electron. A positive imbalance makes Vzz more positive, but uneven p orbitals, which aren't counted, often outweigh it.", "At Y and Ni, a coarser mesh of k-points may change the gradient by up to a quarter, or by 0.04 × 10²¹ V/m² where it is small.", "The remaining notes are on the crystal's structure and ground state.", "Another structure of this formula, one from Alexandria in space group Cmcm, lies 26 meV per atom below the crystal."]}, "run_times": {"this_property": ["Our DFT code, r²SCAN single point with electric field gradients (4 atoms, 15,680 k-points): 25 s on 16 vCPUs (AMD EPYC).", "Our DFT code, r²SCAN single point with electric field gradients (4 atoms, 6,400 k-points): 58 s on 4 vCPUs (Intel Xeon).", "Our DFT code, r²SCAN single point (4 atoms, 3,584 k-points): 35 s on 4 vCPUs (AMD EPYC).", "Together these used 13 vCPU-minutes."]}}